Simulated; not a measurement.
{"formula": "Mn2Ti3O8", "space_group": "C2/m", "property": "magnetic ground state among collinear orders", "method": {"name": "r²SCAN+U (U = 1.7 eV on Mn and 1.4 eV on Ti)", "program": "dft", "known_error": "On oxides and halides with a U in our tests, it told rightly whether a magnet has a net moment or is an antiferromagnet in 158 of 184, missed measured ordered moments by 0.3 μB on average, and gave an order to 10 of 11 that really have none. Its competing phases and elements may have used one too. Put on one zero, their energies agreed within 0.13 meV per atom in nine of ten, but about one magnetic run in fifty ended in another state."}, "notes": ["The moments are spins alone, and a site's is that within a sphere whose radius is about 0.4 of its atom's shortest bond.", "A label such as O3 counts that element's sites, in the structure's order.", "In our tests on oxides of divalent Mn or Ni, the gap in r²SCAN with a U was mostly too narrow, by up to 1.8 eV."], "caution": "Some of these results are doubtful; see the notes after them.", "structure": {"cell": {"a": 10.562, "b": 5.985, "c": 5.001, "beta": 111.04}, "sites": [["Mn", "4i", 0.2795, 0, 0.845], ["Ti", "2a", 0, 0, 0], ["Ti", "4h", 0, 0.2661, 0.5], ["O", "4i", 0.1042, 0, 0.413], ["O", "4i", 0.3953, 0, 0.5705], ["O", "8j", 0.1116, 0.2245, 0.9016]], "relaxed_in": "r²SCAN+U (U = 1.7 eV on Mn and 1.4 eV on Ti)", "starting_structure": "a calculated one from the Alexandria database"}, "values": {"magnetic_order": "antiferromagnetic", "kind_of_order_is_decided_in_this_method": true, "net_moment_μB_per_formula_unit": 0.0, "site_moments_μB": {"Mn": [4.22, -4.22], "O3": [0.03, -0.03]}, "list_of_orders": [{"order": "the ground state's order (spins opposed in none of the Mn–Mn pairs at 3.53 Å, none at 4.35 Å, all at 4.44 Å and all at 5.00 Å)", "energy_meV_per_magnetic_atom": -1.6}, {"order": "spins opposed in half of the Mn–Mn pairs at 3.53 Å, none at 4.35 Å, half at 4.44 Å and all at 5.00 Å", "energy_meV_per_magnetic_atom": -1.5}, {"order": "spins opposed in none of the Mn–Mn pairs at 3.53 Å, all at 4.35 Å, none at 4.44 Å and none at 5.00 Å", "energy_meV_per_magnetic_atom": -1.2}, {"order": "spins opposed in half of the Mn–Mn pairs at 3.53 Å, none at 4.35 Å, half at 4.44 Å and none at 5.00 Å", "energy_meV_per_magnetic_atom": -0.4}, {"order": "spins opposed in all of the Mn–Mn pairs at 3.53 Å, all at 4.35 Å, all at 4.44 Å and none at 5.00 Å", "energy_meV_per_magnetic_atom": -0.4}, {"order": "parallel spins", "energy_meV_per_magnetic_atom": 0}]}, "ground_state": {"method": "r²SCAN+U", "program": "dft", "energy_above_hull_meV_per_atom": 35}, "notes_on_the_results": {"notes": ["By their coarse meshes of k-points, the list's energies can be several meV off.", "Spins are parallel out to 4.35 Å, and opposed in all of the Mn–Mn pairs at 4.44 Å and in all at 5.00 Å. The spins form (001) layers 1.4 to 3.2 Å apart, two up and two down.", "This is the lowest state found from 12 collinear starts. The list's distances and energies, per Mn, are from rougher runs with fewer k-points, on the structure relaxed from parallel spins. With the full k-points, and relaxed only where that promised a gain, this state lies 1.6 meV per Mn below parallel spins. Relaxing this order promised next to no gain, so its structure is the one to which the parallel start relaxed. The list leaves out further states, from −0.3 up."]}}